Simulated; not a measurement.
{"formula": "Ca2TiNbN4", "space_group": "P2/m", "property": "relaxed structure and formation energy", "method": {"name": "r²SCAN", "program": "dft", "known_error": "On compounds other than oxides and halides in our tests, it missed measured formation enthalpies by 0.06 eV per atom and volumes by 1.6% on average. Its competing phases and elements may have used any of our builds. Put on one zero, their energies agreed within 0.13 meV per atom in nine of ten, but about one magnetic run in fifty ended in another state."}, "notes": ["A learned potential took the relaxation's first steps, and DFT finished it. No distortion of lower symmetry was looked for, except any that an order of spins or orbitals brings, so the crystal may be unstable against one.", "The hull is built from a list of measured and predicted phases of these elements, in the same method. Most of those were relaxed by a learned potential and then loosely by DFT, which in a few left the potential's cell as it was.", "In our tests the cohesive energies of 22 transition metals missed by 0.4 eV per atom on average, and a compound carries its elements' errors in proportion.", "The states at the Fermi level are averaged over about 0.1 eV.", "A label such as Ca1 counts that element's sites, in the structure's order.", "Through its 6 N, Ca1 shares edges with 6 Ca, 4 Ti and 2 Nb, and corners with 6 Nb. Through its 6 N, Ca2 shares edges with 6 Ca, 2 Ti and 4 Nb, and corners with 6 Ti. Through its 6 N, Ti shares edges with 6 Ca, 2 Ti and 4 Nb, and corners with 6 Ca. Through its 6 N, Nb shares edges with 6 Ca, 4 Ti and 2 Nb, and corners with 6 Ca.", "The formation energy is relative to fcc Ca, ω-Ti (lower in r²SCAN than its usual form), bcc Nb and N₂ molecules.", "Our list of phases has no other structure of this formula, so none was compared."], "structure": {"cell": {"a": 5.449, "b": 3.152, "c": 5.791, "beta": 108.24}, "sites": [["Ca", "1a", 0, 0, 0], ["Ca", "1e", 0.5, 0.5, 0], ["Ti", "1f", 0, 0.5, 0.5], ["Nb", "1g", 0.5, 0, 0.5], ["N", "2m", 0.236, 0, 0.7073], ["N", "2n", 0.2615, 0.5, 0.2887]], "relaxed_in": "r²SCAN", "before_relaxation": {"source": "a calculated one from the Alexandria database", "space_group": "P2/m", "cell": {"a": 5.488, "b": 3.172, "c": 5.822, "beta": 108.28}, "sites": [["Ca", "1a", 0, 0, 0], ["Ca", "1e", 0.5, 0.5, 0], ["Ti", "1f", 0, 0.5, 0.5], ["Nb", "1g", 0.5, 0, 0.5], ["N", "2m", 0.2346, 0, 0.7081], ["N", "2n", 0.2606, 0.5, 0.2872]]}}, "values": {"formation_energy_eV_per_atom": -1.508, "energy_above_hull_meV_per_atom": 38, "cohesive_energy_eV_per_atom": 5.81, "band_gap_eV": 0.0, "states_at_fermi_level_per_eV_per_atom": 0.24, "unenhanced_sommerfeld_coefficient_mJ_per_K2_per_mol_of_atoms": 0.57, "density_g_per_cm3": 4.87, "volume_Å3_per_atom": 11.81, "magnetic_order": "none", "dimensions_of_bonding": 3, "is_polar": false, "nearest_neighbours_Å": {"Nb–N": 2.14, "Ti–N": 2.15, "Ca–N": 2.41}, "neighbours": {"Ca1": "6 N (4 at 2.41 and 2 at 2.43 Å) [CaN₆ octahedron, angles 81 to 99°]", "Ca2": "6 N (2 at 2.42 and 4 at 2.43 Å) [CaN₆ octahedron, angles 81 to 99°]", "Ti": "6 N at 2.15 Å, 4 Nb at 3.15 Å and 2 Ti at 3.15 Å [TiN₆ octahedron, angles 86 to 94°]", "Nb": "6 N (2 at 2.14 and 4 at 2.16 Å), 4 Ti at 3.15 Å and 2 Nb at 3.15 Å [NbN₆ octahedron, angles 86 to 94°]", "N1": "1 Nb at 2.14 Å, 2 Ti at 2.15 Å and 3 Ca at 2.43 Å", "N2": "1 Ti at 2.15 Å, 2 Nb at 2.16 Å and 3 Ca (2 at 2.41 and 1 at 2.42 Å)"}, "shortest_distances_of_other_pairs_Å": {"Ca–Ca": 3.15, "Ca–Ti": 3.3, "Ca–Nb": 3.3}, "lowest_mixture_of_other_formulas": [{"formula": "Ca2NbN3", "space_group": "Cmc2_1", "share_of_atoms": 0.75, "formation_energy_eV_per_atom": -1.413, "structure_is_from": "our own calculations"}, {"formula": "TiN", "space_group": "Fm-3m", "share_of_atoms": 0.25, "formation_energy_eV_per_atom": -1.943, "structure_is_from": "the Materials Project"}], "energy_above_that_mixture_meV_per_atom": 38}, "notes_on_the_results": {"notes": ["No lower state came from starting with parallel or opposed spins."]}, "run_times": {"relaxation_and_ground_state": ["The learned potential PET-MAD, first guess at the structure, which DFT may not use (8 atoms): 19 s on 4 vCPUs (AMD EPYC).", "r²SCAN single point, 8 runs (8 atoms): from 9 s (336 k-points, light settings) to 15 s (336 k-points, spin-polarised, light settings) on 4 vCPUs (AMD EPYC), summing to 94 s.", "r²SCAN single point, 6 runs: from 7 s (8 atoms, 936 k-points) to 12 s (16 atoms, 189 k-points, spin-polarised, light settings) on 16 vCPUs (AMD EPYC), summing to 63 s.", "r²SCAN relaxation (8 atoms, 384 k-points, 5 steps): 10 s on 16 vCPUs (AMD EPYC).", "r²SCAN single point with band energies (8 atoms, 480 k-points, bands at 612 k-points): 9 s on 16 vCPUs (AMD EPYC).", "Together these used 29 vCPU-minutes."]}}